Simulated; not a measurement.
{"formula": "CdF2", "space_group": "Fm-3m", "property": "the electronic and static permittivities, Born charges and optical vibrations at Γ", "method": {"name": "the dielectric response, starting from the crystal as relaxed in PBE0", "program": "our DFT code", "run_in": "PBE0", "as_run": ["Our DFT code calculated the response to a field and the vibrations at Γ by perturbation theory in PBE0, for the relaxed crystal."], "by_quantity": ["birefringence: PBE0, of the electrons alone, at long wavelengths; in size", "refractive index: PBE0, of the electrons alone, at long wavelengths"], "in_general": "Perturbation theory gives the electronic permittivity and, except in most magnets, the Born charges. Where it can't take the ground state's functional, another stands in. Harmonic vibrations give the ions' part. Against measurements, r²SCAN's electronic permittivity was typically 5% off (HSE06's 2%), at worst 31% high or 66% low, and the top frequency 3%. Across 120 crystals, r²SCAN's static permittivity was typically 4% off below 20, and 21% above. Our DFT code gives the electrons' response and force constants. A repeat uses VASP. Our own scripts take slopes where runs give only forces or Berry phases, impose symmetry and sum rules, find the modes, and apply Gonze and Lee's formulas."}, "notes": ["Our DFT code calculated the response to a field and the vibrations at Γ by perturbation theory in PBE0, for the relaxed crystal."], "values": {"electronic_permittivity": 2.5, "static_permittivity": 8.8, "refractive_index": 1.582, "birefringence": 0, "lowest_optical_vibration_at_Γ_in_cm⁻¹": 205, "highest_vibration_at_Γ_without_the_longitudinal_shift_in_cm⁻¹": 302, "highest_vibration_at_Γ_with_the_longitudinal_shift_in_cm⁻¹": 385}, "structure": {"cell": {"a": 5.413}, "sites": [["Cd", "4a", 0, 0, 0], ["F", "8c", 0.25, 0.25, 0.25]], "relaxed_in": "PBE0", "starting_structure": "a measured one from the Crystallography Open Database"}, "notes_on_the_results": {"notes": ["Electronic permittivity ε∞, with the ions held: 2.50. Well below the gap and above the vibrations, the mean gives a refractive index of 1.582.", "Born charges in e, as means over directions: Cd +2.46, F −1.23.", "Static permittivity, with the ions free and the cell held: 8.79. The ions' part comes from the vibration at 205 cm⁻¹, whose kinetic energy is 75% F and 25% Cd.", "Optical vibrations at Γ, without the longitudinal shift, in cm⁻¹: 205* (×3), 302 (×3). Those marked * are infrared-active. The lowest one's kinetic energy is 75% F and 25% Cd, and the highest one's 100% F. With the field that a long polar wave brings, the highest frequency in any direction is 385 cm⁻¹, and that vibration's kinetic energy is 75% F and 25% Cd."]}, "run_times": {"this_calculation": ["Our DFT code, PBE0 DFPT Γ-point phonons with their ground state (3 atoms, 6×6×6 k-mesh): 2.1 min on 16 vCPUs (Intel Xeon).", "Our DFT code, PBE0 single point (3 atoms, 4×4×4 k-mesh): 6 s on 16 vCPUs (Intel Xeon).", "Our DFT code, PBE0 DFPT permittivity and Born charges with their ground state (3 atoms, 4×4×4 k-mesh): 4 s on 16 vCPUs (Intel Xeon).", "Together these used 36 vCPU-minutes."]}}